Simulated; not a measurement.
{"formula": "CaBeAsF", "space_group": "P4/nmm", "property": "electric field gradients and quadrupole couplings", "method": {"name": "r²SCAN", "program": "dft", "known_error": "In our tests on 74 crystals, 83 quadrupole couplings of various elements lay typically 10% from the measured ones, and within 25% four times in five, though small ones can be far off."}, "notes": ["The gradients are for atoms at rest. Vzz is the tensor's principal value of largest size. A coupling is the size of eQVzz/h, for the isotope's tabulated quadrupole moment Q (Stone, IAEA, INDC(NDS)-0833, 2021).", "The remaining notes are on the crystal's structure and ground state.", "The gap in r²SCAN is typically 20 to 30% too narrow, by our tests."], "structure": {"origin_choice": 2, "cell": {"a": 3.793, "c": 8.626}, "sites": [["Ca", "2c", 0.25, 0.25, 0.3457], ["Be", "2a", 0.75, 0.25, 0], ["As", "2c", 0.25, 0.25, 0.8436], ["F", "2b", 0.75, 0.25, 0.5]], "relaxed_in": "r²SCAN", "starting_structure": "a calculated one, made by putting other elements into a structure from the Materials Project or the Crystallography Open Database and relaxing it with the learned potential PET-OMat"}, "values": {"sites": {"Ca": {"Vzz_1e21_V_per_m2": 0.6, "asymmetry": 0.0, "isotope": "43Ca", "quadrupole_coupling_size_MHz": 0.596, "highest_NQR_line_MHz": 0.128}, "Be": {"Vzz_1e21_V_per_m2": -0.019, "asymmetry": 0.0, "isotope": "9Be", "quadrupole_coupling_size_MHz": 0.024, "highest_NQR_line_MHz": 0.012}, "As": {"Vzz_1e21_V_per_m2": -2.16, "asymmetry": 0.0, "Vzz_axis": "along c", "isotope": "75As", "quadrupole_coupling_size_MHz": 16.2, "highest_NQR_line_MHz": 8.11}, "F": {"Vzz_1e21_V_per_m2": 1.42, "asymmetry": 0.0}}}, "ground_state": {"method": "r²SCAN", "program": "dft", "energy_above_hull_meV_per_atom": 0, "magnetic_order": "none"}, "notes_on_the_results": {"notes": ["By Löwdin's projections, As's p orbital along the axis of Vzz holds 1.37 electrons, and the two across it 1.26 each on average. These counts move charge from anions to cations, so they compare only between sites with like neighbours, and to about 0.03 electron. In our tests an imbalance of under 0.2 electron followed the gradient poorly."]}, "run_times": {"this_property": ["r²SCAN single point with electric field gradients (8 atoms, 294 k-points): 7 s on 4 vCPUs (Intel Xeon).", "r²SCAN single point (8 atoms, 294 k-points): 7 s on 4 vCPUs (Intel Xeon).", "Together these used 56 vCPU-seconds."]}}